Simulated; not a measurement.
{"formula": "SiC", "space_group": "R3m", "property": "infrared spectrum", "method": {"name": "r²SCAN, from the harmonic vibrations at Γ and the Born charges", "program": "our DFT code", "known_error": "In our tests of r²SCAN on 200 measured infrared and Raman lines of 41 crystals, half of the frequencies were within 1.6% and nine in ten within 7%, soft ones worst, but no intensity was compared with a measurement."}, "notes": ["By symmetry, the optical modes are 13A1 + 13E, seen in both Raman and infrared spectra.", "Only a few kinds of bond are examined in naming a mode's motion, so it may also stretch others.", "The lines are at their harmonic, transverse frequencies. Stability away from Γ wasn't calculated. Intensities are areas, averaged over directions and for a mole of the formula as it's written. A relative one has the largest as 100. Brackets give the direction of the field that is absorbed. Only the main shares of the kinetic energy are given.", "The remaining notes are on the crystal's structure and ground state.", "The gap in r²SCAN is typically 20 to 30% too narrow, by our tests."], "caution": "The crystal's structure or ground state is in some doubt; see the notes after the results.", "structure": {"cell": {"a": 3.079, "c": 52.864}, "sites": [["Si", "3a", 0, 0, 0], ["Si", "3a", 0, 0, 0.0953], ["Si", "3a", 0, 0, 0.2381], ["Si", "3a", 0, 0, 0.381], ["Si", "3a", 0, 0, 0.5238], ["Si", "3a", 0, 0, 0.6191], ["Si", "3a", 0, 0, 0.8095], ["C", "3a", 0, 0, 0.0357], ["C", "3a", 0, 0, 0.131], ["C", "3a", 0, 0, 0.2739], ["C", "3a", 0, 0, 0.4168], ["C", "3a", 0, 0, 0.5595], ["C", "3a", 0, 0, 0.6548], ["C", "3a", 0, 0, 0.8453]], "relaxed_in": "r²SCAN", "starting_structure": "a calculated one from the Materials Project"}, "values": {"infrared_active_lines": 26, "strongest_line_cm-1": 800, "its_intensity_km_per_mol": 1691, "total_intensity_km_per_mol": 2583, "highest_polar_longitudinal_frequency_cm-1": 978, "lines": [{"frequency_cm-1": 129, "symmetry": "E (⊥ c)", "relative_intensity": 0, "raman_active": true, "kinetic_energy": "Si 71%, C 29%"}, {"frequency_cm-1": 132, "symmetry": "E (⊥ c)", "relative_intensity": 0, "raman_active": true, "kinetic_energy": "Si 71%, C 29%"}, {"frequency_cm-1": 221, "symmetry": "E (⊥ c)", "relative_intensity": 0, "raman_active": true, "kinetic_energy": "Si 73%, C 27%"}, {"frequency_cm-1": 223, "symmetry": "E (⊥ c)", "relative_intensity": 0, "raman_active": true, "kinetic_energy": "Si 73%, C 27%"}, {"frequency_cm-1": 246, "symmetry": "A1 (∥ c)", "relative_intensity": 0, "raman_active": true, "kinetic_energy": "Si 72%, C 28%"}, {"frequency_cm-1": 247, "symmetry": "A1 (∥ c)", "relative_intensity": 0, "raman_active": true, "kinetic_energy": "Si 71%, C 29%"}, {"frequency_cm-1": 266, "symmetry": "E (⊥ c)", "relative_intensity": 0, "raman_active": true, "kinetic_energy": "Si 75%, C 25%"}, {"frequency_cm-1": 267, "symmetry": "E (⊥ c)", "relative_intensity": 0, "raman_active": true, "kinetic_energy": "Si 75%, C 25%"}, {"frequency_cm-1": 455, "symmetry": "A1 (∥ c)", "relative_intensity": 0, "raman_active": true, "kinetic_energy": "Si 78%, C 22%"}, {"frequency_cm-1": 458, "symmetry": "A1 (∥ c)", "relative_intensity": 0, "raman_active": true, "kinetic_energy": "Si 78%, C 22%"}, {"frequency_cm-1": 594, "symmetry": "A1 (∥ c)", "relative_intensity": 0, "raman_active": true, "kinetic_energy": "Si 94%"}, {"frequency_cm-1": 596, "symmetry": "A1 (∥ c)", "relative_intensity": 0, "raman_active": true, "kinetic_energy": "Si 94%"}, {"frequency_cm-1": 769, "symmetry": "E (⊥ c)", "relative_intensity": 0, "raman_active": true, "kinetic_energy": "C 74%, Si 26%", "motion": "stretches Si–C"}, {"frequency_cm-1": 770, "symmetry": "E (⊥ c)", "relative_intensity": 0, "raman_active": true, "kinetic_energy": "C 74%, Si 26%", "motion": "stretches Si–C"}, {"frequency_cm-1": 780, "symmetry": "E (⊥ c)", "relative_intensity": 0, "raman_active": true, "kinetic_energy": "C 74%, Si 26%", "motion": "stretches Si–C"}, {"frequency_cm-1": 782, "symmetry": "E (⊥ c)", "relative_intensity": 0, "raman_active": true, "kinetic_energy": "C 74%, Si 26%", "motion": "stretches Si–C"}, {"frequency_cm-1": 791, "symmetry": "A1 (∥ c)", "relative_intensity": 52, "raman_active": true, "kinetic_energy": "C 70%, Si 30%", "motion": "stretches Si–C"}, {"frequency_cm-1": 793, "symmetry": "E (⊥ c)", "relative_intensity": 0, "raman_active": true, "kinetic_energy": "C 71%, Si 29%", "motion": "stretches Si–C"}, {"frequency_cm-1": 794, "symmetry": "E (⊥ c)", "relative_intensity": 0, "raman_active": true, "kinetic_energy": "C 71%, Si 29%", "motion": "stretches Si–C"}, {"frequency_cm-1": 800, "symmetry": "E (⊥ c)", "relative_intensity": 100, "raman_active": true, "kinetic_energy": "C 70%, Si 30%", "motion": "stretches Si–C"}, {"frequency_cm-1": 856, "symmetry": "A1 (∥ c)", "relative_intensity": 0, "raman_active": true, "kinetic_energy": "C 94%", "motion": "stretches Si–C"}, {"frequency_cm-1": 857, "symmetry": "A1 (∥ c)", "relative_intensity": 0, "raman_active": true, "kinetic_energy": "C 94%", "motion": "stretches Si–C"}, {"frequency_cm-1": 912, "symmetry": "A1 (∥ c)", "relative_intensity": 0, "raman_active": true, "kinetic_energy": "C 78%, Si 22%", "motion": "stretches Si–C"}, {"frequency_cm-1": 915, "symmetry": "A1 (∥ c)", "relative_intensity": 0, "raman_active": true, "kinetic_energy": "C 78%, Si 22%", "motion": "stretches Si–C"}, {"frequency_cm-1": 955, "symmetry": "A1 (∥ c)", "relative_intensity": 0, "raman_active": true, "kinetic_energy": "C 72%, Si 28%", "motion": "stretches Si–C"}, {"frequency_cm-1": 961, "symmetry": "A1 (∥ c)", "relative_intensity": 0, "raman_active": true, "kinetic_energy": "C 72%, Si 28%", "motion": "stretches Si–C"}]}, "measured": ["Measured on SiC (phase not stated): zone-centre LO phonon 970 cm⁻¹ (infrared lattice spectrum).", "Measured on SiC (3C, F-43m): zone-centre LO phonon 973.6 cm⁻¹ (6 K, Raman scattering).", "Measured on SiC (cubic, F-43m): zone-centre LO phonon 972.2 cm⁻¹ (298 K, Raman scattering)."], "ground_state": {"method": "r²SCAN", "program": "our DFT code", "energy_above_hull_meV_per_atom": 0, "magnetic_order": "none"}, "notes_on_the_results": {"notes": ["The Born charges, as means over directions and each element's atoms, are 2.73 for Si and −2.73 for C.", "The remaining notes are on the crystal's structure and ground state.", "Another structure of this formula is level with the crystal within the error of its estimate. The estimate rests on a stored DFT result in VASP's r²SCAN, shifted by a fit to the scale of our DFT code's r²SCAN. Only the shift depends on a structure that a learned potential relaxed."]}, "run_times": {"this_property": ["Our DFT code, r²SCAN DFPT Γ-point phonons, permittivity and Born charges with their ground state (14 atoms, 64 k-points, further k-points of its own for the field's response): 23 s on 16 vCPUs (AMD EPYC)."]}}